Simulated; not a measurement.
{"series": "A molecule breaks one of a surface atom's bonds (the etchant: HF; the proton's relay: a group of the surface; the atom's end groups: (NH₂); the atom's bonds to the solid: 3; the kind of bond: one to the solid)", "what_changes": "the surface and its site, and where an atom has unlike bonds the one that breaks", "about": "These values are gathered from the members' own records, and the series may have further members that aren't given here. A pair of members is compared in the methods that have both. The methods disagree on it if two put it in opposite orders, each by more than any stated margin, and it's otherwise too close to tell if one is within that margin. Signs are counted likewise. A percentage is null where the mean size is within the margin. Agreement between methods doesn't show that they're right.", "quantities": [{"quantity": "the barrier from the lowest earlier minimum on the surface to the saddle, in eV", "methods_and_checks": [{"for": ["amorphous Si₂N₂O with 1.7 NH₂, 3.4 OH and 3.4 NH per nm²; site 2; (*N)(*O)₂Si(NH₂); bond to *N (a back bond)", "amorphous Si₂N₂O with 1.7 NH₂, 3.4 OH and 3.4 NH per nm²; site 2; (*N)(*O)₂Si(NH₂); bond to *O (a back bond)", "amorphous Si₃N₄ with 4.3 NH₂ and 4.3 NH per nm²; site 1; (*N)₃Si(NH₂); bond to *N (a back bond)", "amorphous Si₃N₄ with 4.3 NH₂ and 4.3 NH per nm²; site 2; (*N)₂(*NH)Si(NH₂); bond to *N (a back bond)", "amorphous Si₃N₄ with 4.3 NH₂ and 4.3 NH per nm²; site 2; (*N)₂(*NH)Si(NH₂); bond to *NH (a back bond)", "amorphous Si₃N₄ with 4.3 NH₂ and 4.3 NH per nm²; site 3; (*N)₃Si(NH₂); bond to *N (a back bond)"], "about": "Plane-wave PAW DFT on slabs in VASP 6.6.1, with no zero-point terms. A learned potential proposed the structures, r²SCAN+rVV10 converged them, and any other method is a single point on those. Where 17 saddles from the same search were set against experiments, mostly for small molecules on silicon and metals, r²SCAN+rVV10's energy from the gas was off by 0.38 eV on average (70% of their mean size), and too low in 16. Against seven measured activation energies of eliminations from silanes, halodisilanes and germanes in the gas, r²SCAN+rVV10 with zero-point terms was off by 0.18 eV on average (8%), and missed our mark on the changes between like reactions (0.28 eV off, or about 100% of their mean size). On those molecules ωB97M-V (7%) and CCSD(T) (5%) met our marks. The highest step of one atom's removal didn't predict the measured activation energies of eight whole etches of Si and SiO₂, and missed our mark. Three of those, all by halogens or their atoms, had a stage for which no path to a stable product was found, and the other five were off by 0.8 eV on average (about 80%). These checks, and any counts of repeated searches, are from calculations in our DFT code, another code. The quickest 26 of 28 steps that were searched afresh in both codes had the same sort of outcome, though in one a search found only a part of the path. Their r²SCAN+rVV10 barriers and other energies differed by a mean 0.018 eV (under 2%), and by at most 0.05 eV but for two reaction energies (0.13 and 0.28 eV), whose searches probably found different products. The other 2 weren't compared. RPBE has no dispersion term, so can put a state that dispersion binds, as it does a large adsorbed molecule, far too high. The methods' agreement is therefore also counted without it."}, {"for": ["α-cristobalite SiO₂(101) with 4.9 NH₂ per nm²; site 1; (*O)₃Si(NH₂); bond to *O (a back bond)", "β-Si₃N₄(10-10) with 4.5 NH₂ and 4.5 NH per nm²; site 1; (*N)₃Si(NH₂); bond to *N (a back bond)"], "about": "Plane-wave PAW DFT on slabs in VASP 6.6.1, with no zero-point terms. A learned potential proposed the structures, r²SCAN+rVV10 converged them, and any other method is a single point on those. Where 17 saddles from the same search were set against experiments, mostly for small molecules on silicon and metals, r²SCAN+rVV10's energy from the gas was off by 0.38 eV on average (70% of their mean size), and too low in 16. Against seven measured activation energies of eliminations from silanes, halodisilanes and germanes in the gas, r²SCAN+rVV10 with zero-point terms was off by 0.18 eV on average (8%), and missed our mark on the changes between like reactions (0.28 eV off, or about 100% of their mean size). On those molecules ωB97M-V (7%) and CCSD(T) (5%) met our marks. The highest step of one atom's removal didn't predict the measured activation energies of eight whole etches of Si and SiO₂, and missed our mark. Three of those, all by halogens or their atoms, had a stage for which no path to a stable product was found, and the other five were off by 0.8 eV on average (about 80%). These checks, and any counts of repeated searches, are from calculations in our DFT code, another code. The quickest 26 of 28 steps that were searched afresh in both codes had the same sort of outcome, though in one a search found only a part of the path. Their r²SCAN+rVV10 barriers and other energies differed by a mean 0.018 eV (under 2%), and by at most 0.05 eV but for two reaction energies (0.13 and 0.28 eV), whose searches probably found different products. The other 2 weren't compared. RPBE has no dispersion term, so can put a state that dispersion binds, as it does a large adsorbed molecule, far too high. The methods' agreement is therefore also counted without it. A value “on a cluster” is a hybrid's on the slab, corrected to the named method on a cluster that is cut from it, and so isn't independent of that hybrid's."}], "members": [{"member": "amorphous Si₂N₂O with 1.7 NH₂, 3.4 OH and 3.4 NH per nm²; site 2; (*N)(*O)₂Si(NH₂); bond to *N (a back bond)", "note": "Only a part of the step has a saddle."}, {"member": "amorphous Si₂N₂O with 1.7 NH₂, 3.4 OH and 3.4 NH per nm²; site 2; (*N)(*O)₂Si(NH₂); bond to *O (a back bond)", "note": "Its own record lists a doubt.", "r²SCAN+rVV10": 1.75, "HSE06-D3(BJ)": 1.9, "rev-vdW-DF2": 1.65, "RPBE": 1.84}, {"member": "amorphous Si₃N₄ with 4.3 NH₂ and 4.3 NH per nm²; site 1; (*N)₃Si(NH₂); bond to *N (a back bond)", "note": "Its own record lists a doubt.", "r²SCAN+rVV10": 1.43, "HSE06-D3(BJ)": 1.53, "rev-vdW-DF2": 1.37, "RPBE": 1.55}, {"member": "amorphous Si₃N₄ with 4.3 NH₂ and 4.3 NH per nm²; site 2; (*N)₂(*NH)Si(NH₂); bond to *N (a back bond)", "note": "Its own record lists a doubt. Its path starts with one bond already parted, for which no saddle was located. In its adsorbed complex a proton is shared or has passed to a base.", "r²SCAN+rVV10": 1.01, "HSE06-D3(BJ)": 1.02, "rev-vdW-DF2": 1.03, "RPBE": 1.06}, {"member": "amorphous Si₃N₄ with 4.3 NH₂ and 4.3 NH per nm²; site 2; (*N)₂(*NH)Si(NH₂); bond to *NH (a back bond)", "note": "Its own record lists a doubt. Its path starts with one bond already parted, for which no saddle was located. The bond may stay as a dative one, so this is an addition across it. In its adsorbed state a proton is shared or has passed to a base.", "r²SCAN+rVV10": 1.55, "HSE06-D3(BJ)": 1.67, "rev-vdW-DF2": 1.47, "RPBE": 1.6}, {"member": "amorphous Si₃N₄ with 4.3 NH₂ and 4.3 NH per nm²; site 3; (*N)₃Si(NH₂); bond to *N (a back bond)", "note": "Only a later part of the step has a saddle."}, {"member": "α-cristobalite SiO₂(101) with 4.9 NH₂ per nm²; site 1; (*O)₃Si(NH₂); bond to *O (a back bond)", "note": "Its own record lists a doubt.", "r²SCAN+rVV10": 1.37, "CCSD(T) on a cluster": 1.5, "HSE06-D3(BJ)": 1.47, "rev-vdW-DF2": 1.39, "RPBE": 1.56, "ωB97M-V on a cluster": 1.41}, {"member": "β-Si₃N₄(10-10) with 4.5 NH₂ and 4.5 NH per nm²; site 1; (*N)₃Si(NH₂); bond to *N (a back bond)", "r²SCAN+rVV10": 1.91, "HSE06-D3(BJ)": 2.09, "rev-vdW-DF2": 1.89, "RPBE": 1.85, "ωB97M-V on a cluster": 2.04}], "agreement": {"margin": 0.03, "all methods but RPBE and CCSD(T) on a cluster and ωB97M-V on a cluster": {"on_each_member's_sign": {"agree": 6, "disagree": 0}, "on_each_pair's_order": {"agree": 14, "disagree": 0, "too_close_to_tell": 1}}, "all methods": {"on_each_member's_sign": {"agree": 6, "disagree": 0}, "on_each_pair's_order": {"agree": 13, "disagree": 0, "too_close_to_tell": 2}}, "HSE06-D3(BJ) against r²SCAN+rVV10": {"on_each_member's_sign": {"agree": 6, "disagree": 0}, "on_each_pair's_order": {"agree": 15, "disagree": 0}, "mean_difference": 0.11, "mean_absolute_difference_as_percent_of_the_mean_size": 7.3, "mean_absolute_difference_in_changes_between_members_as_percent_of_their_mean_size": 17.7}, "rev-vdW-DF2 against r²SCAN+rVV10": {"on_each_member's_sign": {"agree": 6, "disagree": 0}, "on_each_pair's_order": {"agree": 14, "disagree": 0, "too_close_to_tell": 1}, "mean_difference": -0.0367, "mean_absolute_difference_as_percent_of_the_mean_size": 3.3, "mean_absolute_difference_in_changes_between_members_as_percent_of_their_mean_size": 16.3}, "RPBE against r²SCAN+rVV10": {"on_each_member's_sign": {"agree": 6, "disagree": 0}, "on_each_pair's_order": {"agree": 13, "disagree": 0, "too_close_to_tell": 2}, "mean_difference": 0.0733, "mean_absolute_difference_as_percent_of_the_mean_size": 6.2, "mean_absolute_difference_in_changes_between_members_as_percent_of_their_mean_size": 26.0}, "ωB97M-V on a cluster against r²SCAN+rVV10": {"on_each_member's_sign": {"agree": 2, "disagree": 0}, "on_each_pair's_order": {"agree": 1, "disagree": 0}, "mean_difference": 0.085, "mean_absolute_difference_as_percent_of_the_mean_size": 5.2, "mean_absolute_difference_in_changes_between_members_as_percent_of_their_mean_size": 16.7}}}, {"quantity": "the largest rise on the whole way from the reactants to the products, any desorption included, in eV", "methods_and_checks": [{"for": ["amorphous Si₂N₂O with 1.7 NH₂, 3.4 OH and 3.4 NH per nm²; site 2; (*N)(*O)₂Si(NH₂); bond to *N (a back bond)", "amorphous Si₂N₂O with 1.7 NH₂, 3.4 OH and 3.4 NH per nm²; site 2; (*N)(*O)₂Si(NH₂); bond to *O (a back bond)", "amorphous Si₃N₄ with 4.3 NH₂ and 4.3 NH per nm²; site 1; (*N)₃Si(NH₂); bond to *N (a back bond)", "amorphous Si₃N₄ with 4.3 NH₂ and 4.3 NH per nm²; site 2; (*N)₂(*NH)Si(NH₂); bond to *N (a back bond)", "amorphous Si₃N₄ with 4.3 NH₂ and 4.3 NH per nm²; site 2; (*N)₂(*NH)Si(NH₂); bond to *NH (a back bond)", "amorphous Si₃N₄ with 4.3 NH₂ and 4.3 NH per nm²; site 3; (*N)₃Si(NH₂); bond to *N (a back bond)"], "about": "Plane-wave PAW DFT on slabs in VASP 6.6.1, with no zero-point terms. A learned potential proposed the structures, r²SCAN+rVV10 converged them, and any other method is a single point on those. Where 17 saddles from the same search were set against experiments, mostly for small molecules on silicon and metals, r²SCAN+rVV10's energy from the gas was off by 0.38 eV on average (70% of their mean size), and too low in 16. Against seven measured activation energies of eliminations from silanes, halodisilanes and germanes in the gas, r²SCAN+rVV10 with zero-point terms was off by 0.18 eV on average (8%), and missed our mark on the changes between like reactions (0.28 eV off, or about 100% of their mean size). On those molecules ωB97M-V (7%) and CCSD(T) (5%) met our marks. The highest step of one atom's removal didn't predict the measured activation energies of eight whole etches of Si and SiO₂, and missed our mark. Three of those, all by halogens or their atoms, had a stage for which no path to a stable product was found, and the other five were off by 0.8 eV on average (about 80%). These checks, and any counts of repeated searches, are from calculations in our DFT code, another code. The quickest 26 of 28 steps that were searched afresh in both codes had the same sort of outcome, though in one a search found only a part of the path. Their r²SCAN+rVV10 barriers and other energies differed by a mean 0.018 eV (under 2%), and by at most 0.05 eV but for two reaction energies (0.13 and 0.28 eV), whose searches probably found different products. The other 2 weren't compared. RPBE has no dispersion term, so can put a state that dispersion binds, as it does a large adsorbed molecule, far too high. The methods' agreement is therefore also counted without it."}, {"for": ["α-cristobalite SiO₂(101) with 4.9 NH₂ per nm²; site 1; (*O)₃Si(NH₂); bond to *O (a back bond)", "β-Si₃N₄(10-10) with 4.5 NH₂ and 4.5 NH per nm²; site 1; (*N)₃Si(NH₂); bond to *N (a back bond)"], "about": "Plane-wave PAW DFT on slabs in VASP 6.6.1, with no zero-point terms. A learned potential proposed the structures, r²SCAN+rVV10 converged them, and any other method is a single point on those. Where 17 saddles from the same search were set against experiments, mostly for small molecules on silicon and metals, r²SCAN+rVV10's energy from the gas was off by 0.38 eV on average (70% of their mean size), and too low in 16. Against seven measured activation energies of eliminations from silanes, halodisilanes and germanes in the gas, r²SCAN+rVV10 with zero-point terms was off by 0.18 eV on average (8%), and missed our mark on the changes between like reactions (0.28 eV off, or about 100% of their mean size). On those molecules ωB97M-V (7%) and CCSD(T) (5%) met our marks. The highest step of one atom's removal didn't predict the measured activation energies of eight whole etches of Si and SiO₂, and missed our mark. Three of those, all by halogens or their atoms, had a stage for which no path to a stable product was found, and the other five were off by 0.8 eV on average (about 80%). These checks, and any counts of repeated searches, are from calculations in our DFT code, another code. The quickest 26 of 28 steps that were searched afresh in both codes had the same sort of outcome, though in one a search found only a part of the path. Their r²SCAN+rVV10 barriers and other energies differed by a mean 0.018 eV (under 2%), and by at most 0.05 eV but for two reaction energies (0.13 and 0.28 eV), whose searches probably found different products. The other 2 weren't compared. RPBE has no dispersion term, so can put a state that dispersion binds, as it does a large adsorbed molecule, far too high. The methods' agreement is therefore also counted without it. A value “on a cluster” is a hybrid's on the slab, corrected to the named method on a cluster that is cut from it, and so isn't independent of that hybrid's."}], "members": [{"member": "amorphous Si₂N₂O with 1.7 NH₂, 3.4 OH and 3.4 NH per nm²; site 2; (*N)(*O)₂Si(NH₂); bond to *N (a back bond)", "note": "Only a part of the step has a saddle."}, {"member": "amorphous Si₂N₂O with 1.7 NH₂, 3.4 OH and 3.4 NH per nm²; site 2; (*N)(*O)₂Si(NH₂); bond to *O (a back bond)", "note": "Its own record lists a doubt.", "r²SCAN+rVV10": 1.75, "HSE06-D3(BJ)": 1.9, "rev-vdW-DF2": 1.65, "RPBE": 1.84}, {"member": "amorphous Si₃N₄ with 4.3 NH₂ and 4.3 NH per nm²; site 1; (*N)₃Si(NH₂); bond to *N (a back bond)", "note": "Its own record lists a doubt.", "r²SCAN+rVV10": 1.43, "HSE06-D3(BJ)": 1.53, "rev-vdW-DF2": 1.37, "RPBE": 1.55}, {"member": "amorphous Si₃N₄ with 4.3 NH₂ and 4.3 NH per nm²; site 2; (*N)₂(*NH)Si(NH₂); bond to *N (a back bond)", "note": "Its own record lists a doubt. Its path starts with one bond already parted, for which no saddle was located. In its adsorbed complex a proton is shared or has passed to a base.", "r²SCAN+rVV10": 1.01, "HSE06-D3(BJ)": 1.02, "rev-vdW-DF2": 1.03, "RPBE": 1.06}, {"member": "amorphous Si₃N₄ with 4.3 NH₂ and 4.3 NH per nm²; site 2; (*N)₂(*NH)Si(NH₂); bond to *NH (a back bond)", "note": "Its own record lists a doubt. Its path starts with one bond already parted, for which no saddle was located. The bond may stay as a dative one, so this is an addition across it. In its adsorbed state a proton is shared or has passed to a base.", "r²SCAN+rVV10": 1.55, "HSE06-D3(BJ)": 1.67, "rev-vdW-DF2": 1.47, "RPBE": 1.6}, {"member": "amorphous Si₃N₄ with 4.3 NH₂ and 4.3 NH per nm²; site 3; (*N)₃Si(NH₂); bond to *N (a back bond)", "note": "Only a later part of the step has a saddle."}, {"member": "α-cristobalite SiO₂(101) with 4.9 NH₂ per nm²; site 1; (*O)₃Si(NH₂); bond to *O (a back bond)", "note": "Its own record lists a doubt.", "r²SCAN+rVV10": 1.37, "CCSD(T) on a cluster": 1.5, "HSE06-D3(BJ)": 1.47, "rev-vdW-DF2": 1.39, "RPBE": 1.56, "ωB97M-V on a cluster": 1.41}, {"member": "β-Si₃N₄(10-10) with 4.5 NH₂ and 4.5 NH per nm²; site 1; (*N)₃Si(NH₂); bond to *N (a back bond)", "r²SCAN+rVV10": 1.91, "HSE06-D3(BJ)": 2.09, "rev-vdW-DF2": 1.89, "RPBE": 1.85, "ωB97M-V on a cluster": 2.04}], "agreement": {"margin": 0.03, "all methods but RPBE and CCSD(T) on a cluster and ωB97M-V on a cluster": {"on_each_member's_sign": {"agree": 6, "disagree": 0}, "on_each_pair's_order": {"agree": 14, "disagree": 0, "too_close_to_tell": 1}}, "all methods": {"on_each_member's_sign": {"agree": 6, "disagree": 0}, "on_each_pair's_order": {"agree": 13, "disagree": 0, "too_close_to_tell": 2}}, "HSE06-D3(BJ) against r²SCAN+rVV10": {"on_each_member's_sign": {"agree": 6, "disagree": 0}, "on_each_pair's_order": {"agree": 15, "disagree": 0}, "mean_difference": 0.11, "mean_absolute_difference_as_percent_of_the_mean_size": 7.3, "mean_absolute_difference_in_changes_between_members_as_percent_of_their_mean_size": 17.7}, "rev-vdW-DF2 against r²SCAN+rVV10": {"on_each_member's_sign": {"agree": 6, "disagree": 0}, "on_each_pair's_order": {"agree": 14, "disagree": 0, "too_close_to_tell": 1}, "mean_difference": -0.0367, "mean_absolute_difference_as_percent_of_the_mean_size": 3.3, "mean_absolute_difference_in_changes_between_members_as_percent_of_their_mean_size": 16.3}, "RPBE against r²SCAN+rVV10": {"on_each_member's_sign": {"agree": 6, "disagree": 0}, "on_each_pair's_order": {"agree": 13, "disagree": 0, "too_close_to_tell": 2}, "mean_difference": 0.0733, "mean_absolute_difference_as_percent_of_the_mean_size": 6.2, "mean_absolute_difference_in_changes_between_members_as_percent_of_their_mean_size": 26.0}, "ωB97M-V on a cluster against r²SCAN+rVV10": {"on_each_member's_sign": {"agree": 2, "disagree": 0}, "on_each_pair's_order": {"agree": 1, "disagree": 0}, "mean_difference": 0.085, "mean_absolute_difference_as_percent_of_the_mean_size": 5.2, "mean_absolute_difference_in_changes_between_members_as_percent_of_their_mean_size": 16.7}}}, {"quantity": "the saddle's energy from the gas, in eV", "methods_and_checks": [{"for": ["amorphous Si₂N₂O with 1.7 NH₂, 3.4 OH and 3.4 NH per nm²; site 2; (*N)(*O)₂Si(NH₂); bond to *N (a back bond)", "amorphous Si₂N₂O with 1.7 NH₂, 3.4 OH and 3.4 NH per nm²; site 2; (*N)(*O)₂Si(NH₂); bond to *O (a back bond)", "amorphous Si₃N₄ with 4.3 NH₂ and 4.3 NH per nm²; site 1; (*N)₃Si(NH₂); bond to *N (a back bond)", "amorphous Si₃N₄ with 4.3 NH₂ and 4.3 NH per nm²; site 2; (*N)₂(*NH)Si(NH₂); bond to *N (a back bond)", "amorphous Si₃N₄ with 4.3 NH₂ and 4.3 NH per nm²; site 2; (*N)₂(*NH)Si(NH₂); bond to *NH (a back bond)", "amorphous Si₃N₄ with 4.3 NH₂ and 4.3 NH per nm²; site 3; (*N)₃Si(NH₂); bond to *N (a back bond)"], "about": "Plane-wave PAW DFT on slabs in VASP 6.6.1, with no zero-point terms. A learned potential proposed the structures, r²SCAN+rVV10 converged them, and any other method is a single point on those. Where 17 saddles from the same search were set against experiments, mostly for small molecules on silicon and metals, r²SCAN+rVV10's energy from the gas was off by 0.38 eV on average (70% of their mean size), and too low in 16. Against seven measured activation energies of eliminations from silanes, halodisilanes and germanes in the gas, r²SCAN+rVV10 with zero-point terms was off by 0.18 eV on average (8%), and missed our mark on the changes between like reactions (0.28 eV off, or about 100% of their mean size). On those molecules ωB97M-V (7%) and CCSD(T) (5%) met our marks. The highest step of one atom's removal didn't predict the measured activation energies of eight whole etches of Si and SiO₂, and missed our mark. Three of those, all by halogens or their atoms, had a stage for which no path to a stable product was found, and the other five were off by 0.8 eV on average (about 80%). These checks, and any counts of repeated searches, are from calculations in our DFT code, another code. The quickest 26 of 28 steps that were searched afresh in both codes had the same sort of outcome, though in one a search found only a part of the path. Their r²SCAN+rVV10 barriers and other energies differed by a mean 0.018 eV (under 2%), and by at most 0.05 eV but for two reaction energies (0.13 and 0.28 eV), whose searches probably found different products. The other 2 weren't compared. RPBE has no dispersion term, so can put a state that dispersion binds, as it does a large adsorbed molecule, far too high. The methods' agreement is therefore also counted without it."}, {"for": ["α-cristobalite SiO₂(101) with 4.9 NH₂ per nm²; site 1; (*O)₃Si(NH₂); bond to *O (a back bond)", "β-Si₃N₄(10-10) with 4.5 NH₂ and 4.5 NH per nm²; site 1; (*N)₃Si(NH₂); bond to *N (a back bond)"], "about": "Plane-wave PAW DFT on slabs in VASP 6.6.1, with no zero-point terms. A learned potential proposed the structures, r²SCAN+rVV10 converged them, and any other method is a single point on those. Where 17 saddles from the same search were set against experiments, mostly for small molecules on silicon and metals, r²SCAN+rVV10's energy from the gas was off by 0.38 eV on average (70% of their mean size), and too low in 16. Against seven measured activation energies of eliminations from silanes, halodisilanes and germanes in the gas, r²SCAN+rVV10 with zero-point terms was off by 0.18 eV on average (8%), and missed our mark on the changes between like reactions (0.28 eV off, or about 100% of their mean size). On those molecules ωB97M-V (7%) and CCSD(T) (5%) met our marks. The highest step of one atom's removal didn't predict the measured activation energies of eight whole etches of Si and SiO₂, and missed our mark. Three of those, all by halogens or their atoms, had a stage for which no path to a stable product was found, and the other five were off by 0.8 eV on average (about 80%). These checks, and any counts of repeated searches, are from calculations in our DFT code, another code. The quickest 26 of 28 steps that were searched afresh in both codes had the same sort of outcome, though in one a search found only a part of the path. Their r²SCAN+rVV10 barriers and other energies differed by a mean 0.018 eV (under 2%), and by at most 0.05 eV but for two reaction energies (0.13 and 0.28 eV), whose searches probably found different products. The other 2 weren't compared. RPBE has no dispersion term, so can put a state that dispersion binds, as it does a large adsorbed molecule, far too high. The methods' agreement is therefore also counted without it. A value “on a cluster” is a hybrid's on the slab, corrected to the named method on a cluster that is cut from it, and so isn't independent of that hybrid's."}], "members": [{"member": "amorphous Si₂N₂O with 1.7 NH₂, 3.4 OH and 3.4 NH per nm²; site 2; (*N)(*O)₂Si(NH₂); bond to *N (a back bond)", "note": "Only a part of the step has a saddle."}, {"member": "amorphous Si₂N₂O with 1.7 NH₂, 3.4 OH and 3.4 NH per nm²; site 2; (*N)(*O)₂Si(NH₂); bond to *O (a back bond)", "note": "Its own record lists a doubt.", "r²SCAN+rVV10": 0.76, "HSE06-D3(BJ)": 0.98, "rev-vdW-DF2": 0.71, "RPBE": 1.24}, {"member": "amorphous Si₃N₄ with 4.3 NH₂ and 4.3 NH per nm²; site 1; (*N)₃Si(NH₂); bond to *N (a back bond)", "note": "Its own record lists a doubt.", "r²SCAN+rVV10": 0.42, "HSE06-D3(BJ)": 0.59, "rev-vdW-DF2": 0.4, "RPBE": 0.91}, {"member": "amorphous Si₃N₄ with 4.3 NH₂ and 4.3 NH per nm²; site 2; (*N)₂(*NH)Si(NH₂); bond to *N (a back bond)", "note": "Its own record lists a doubt. Its path starts with one bond already parted, for which no saddle was located. In its adsorbed complex a proton is shared or has passed to a base.", "r²SCAN+rVV10": -0.02, "HSE06-D3(BJ)": 0.15, "rev-vdW-DF2": -0.05, "RPBE": 0.47}, {"member": "amorphous Si₃N₄ with 4.3 NH₂ and 4.3 NH per nm²; site 2; (*N)₂(*NH)Si(NH₂); bond to *NH (a back bond)", "note": "Its own record lists a doubt. Its path starts with one bond already parted, for which no saddle was located. The bond may stay as a dative one, so this is an addition across it. In its adsorbed state a proton is shared or has passed to a base.", "r²SCAN+rVV10": 0.62, "HSE06-D3(BJ)": 0.81, "rev-vdW-DF2": 0.55, "RPBE": 1.06}, {"member": "amorphous Si₃N₄ with 4.3 NH₂ and 4.3 NH per nm²; site 3; (*N)₃Si(NH₂); bond to *N (a back bond)", "note": "Only a later part of the step has a saddle."}, {"member": "α-cristobalite SiO₂(101) with 4.9 NH₂ per nm²; site 1; (*O)₃Si(NH₂); bond to *O (a back bond)", "note": "Its own record lists a doubt.", "r²SCAN+rVV10": 0.62, "CCSD(T) on a cluster": 0.82, "HSE06-D3(BJ)": 0.78, "rev-vdW-DF2": 0.72, "RPBE": 1.13, "ωB97M-V on a cluster": 0.71}, {"member": "β-Si₃N₄(10-10) with 4.5 NH₂ and 4.5 NH per nm²; site 1; (*N)₃Si(NH₂); bond to *N (a back bond)", "r²SCAN+rVV10": 1.01, "HSE06-D3(BJ)": 1.24, "rev-vdW-DF2": 1.03, "RPBE": 1.34, "ωB97M-V on a cluster": 1.28}], "agreement": {"margin": 0.03, "all methods but RPBE and CCSD(T) on a cluster and ωB97M-V on a cluster": {"on_each_member's_sign": {"agree": 5, "disagree": 1}, "on_each_pair's_order": {"agree": 13, "disagree": 0, "too_close_to_tell": 2}}, "all methods": {"on_each_member's_sign": {"agree": 5, "disagree": 1}, "on_each_pair's_order": {"agree": 13, "disagree": 0, "too_close_to_tell": 2}}, "HSE06-D3(BJ) against r²SCAN+rVV10": {"on_each_member's_sign": {"agree": 5, "disagree": 0, "too_close_to_tell": 1}, "on_each_pair's_order": {"agree": 14, "disagree": 0, "too_close_to_tell": 1}, "mean_difference": 0.19, "mean_absolute_difference_as_percent_of_the_mean_size": 33.0, "mean_absolute_difference_in_changes_between_members_as_percent_of_their_mean_size": 8.4}, "rev-vdW-DF2 against r²SCAN+rVV10": {"on_each_member's_sign": {"agree": 5, "disagree": 0, "too_close_to_tell": 1}, "on_each_pair's_order": {"agree": 13, "disagree": 0, "too_close_to_tell": 2}, "mean_difference": -0.00833, "mean_absolute_difference_as_percent_of_the_mean_size": 8.4, "mean_absolute_difference_in_changes_between_members_as_percent_of_their_mean_size": 17.3}, "RPBE against r²SCAN+rVV10": {"on_each_member's_sign": {"agree": 5, "disagree": 0, "too_close_to_tell": 1}, "on_each_pair's_order": {"agree": 14, "disagree": 0, "too_close_to_tell": 1}, "mean_difference": 0.457, "mean_absolute_difference_as_percent_of_the_mean_size": 79.4, "mean_absolute_difference_in_changes_between_members_as_percent_of_their_mean_size": 17.2}, "ωB97M-V on a cluster against r²SCAN+rVV10": {"on_each_member's_sign": {"agree": 2, "disagree": 0}, "on_each_pair's_order": {"agree": 1, "disagree": 0}, "mean_difference": 0.18, "mean_absolute_difference_as_percent_of_the_mean_size": 22.1, "mean_absolute_difference_in_changes_between_members_as_percent_of_their_mean_size": 46.2}}}, {"quantity": "the adsorption energy, in eV", "methods_and_checks": [{"for": ["amorphous Si₂N₂O with 1.7 NH₂, 3.4 OH and 3.4 NH per nm²; site 2; (*N)(*O)₂Si(NH₂); bond to *N (a back bond)", "amorphous Si₂N₂O with 1.7 NH₂, 3.4 OH and 3.4 NH per nm²; site 2; (*N)(*O)₂Si(NH₂); bond to *O (a back bond)", "amorphous Si₃N₄ with 4.3 NH₂ and 4.3 NH per nm²; site 1; (*N)₃Si(NH₂); bond to *N (a back bond)", "amorphous Si₃N₄ with 4.3 NH₂ and 4.3 NH per nm²; site 2; (*N)₂(*NH)Si(NH₂); bond to *N (a back bond)", "amorphous Si₃N₄ with 4.3 NH₂ and 4.3 NH per nm²; site 2; (*N)₂(*NH)Si(NH₂); bond to *NH (a back bond)", "amorphous Si₃N₄ with 4.3 NH₂ and 4.3 NH per nm²; site 3; (*N)₃Si(NH₂); bond to *N (a back bond)"], "about": "Plane-wave PAW DFT on slabs in VASP 6.6.1, with no zero-point terms. A learned potential proposed the structures, r²SCAN+rVV10 converged them, and any other method is a single point on those. Where 17 saddles from the same search were set against experiments, mostly for small molecules on silicon and metals, r²SCAN+rVV10's energy from the gas was off by 0.38 eV on average (70% of their mean size), and too low in 16. Against seven measured activation energies of eliminations from silanes, halodisilanes and germanes in the gas, r²SCAN+rVV10 with zero-point terms was off by 0.18 eV on average (8%), and missed our mark on the changes between like reactions (0.28 eV off, or about 100% of their mean size). On those molecules ωB97M-V (7%) and CCSD(T) (5%) met our marks. The highest step of one atom's removal didn't predict the measured activation energies of eight whole etches of Si and SiO₂, and missed our mark. Three of those, all by halogens or their atoms, had a stage for which no path to a stable product was found, and the other five were off by 0.8 eV on average (about 80%). These checks, and any counts of repeated searches, are from calculations in our DFT code, another code. The quickest 26 of 28 steps that were searched afresh in both codes had the same sort of outcome, though in one a search found only a part of the path. Their r²SCAN+rVV10 barriers and other energies differed by a mean 0.018 eV (under 2%), and by at most 0.05 eV but for two reaction energies (0.13 and 0.28 eV), whose searches probably found different products. The other 2 weren't compared. RPBE has no dispersion term, so can put a state that dispersion binds, as it does a large adsorbed molecule, far too high. The methods' agreement is therefore also counted without it."}, {"for": ["α-cristobalite SiO₂(101) with 4.9 NH₂ per nm²; site 1; (*O)₃Si(NH₂); bond to *O (a back bond)", "β-Si₃N₄(10-10) with 4.5 NH₂ and 4.5 NH per nm²; site 1; (*N)₃Si(NH₂); bond to *N (a back bond)"], "about": "Plane-wave PAW DFT on slabs in VASP 6.6.1, with no zero-point terms. A learned potential proposed the structures, r²SCAN+rVV10 converged them, and any other method is a single point on those. Where 17 saddles from the same search were set against experiments, mostly for small molecules on silicon and metals, r²SCAN+rVV10's energy from the gas was off by 0.38 eV on average (70% of their mean size), and too low in 16. Against seven measured activation energies of eliminations from silanes, halodisilanes and germanes in the gas, r²SCAN+rVV10 with zero-point terms was off by 0.18 eV on average (8%), and missed our mark on the changes between like reactions (0.28 eV off, or about 100% of their mean size). On those molecules ωB97M-V (7%) and CCSD(T) (5%) met our marks. The highest step of one atom's removal didn't predict the measured activation energies of eight whole etches of Si and SiO₂, and missed our mark. Three of those, all by halogens or their atoms, had a stage for which no path to a stable product was found, and the other five were off by 0.8 eV on average (about 80%). These checks, and any counts of repeated searches, are from calculations in our DFT code, another code. The quickest 26 of 28 steps that were searched afresh in both codes had the same sort of outcome, though in one a search found only a part of the path. Their r²SCAN+rVV10 barriers and other energies differed by a mean 0.018 eV (under 2%), and by at most 0.05 eV but for two reaction energies (0.13 and 0.28 eV), whose searches probably found different products. The other 2 weren't compared. RPBE has no dispersion term, so can put a state that dispersion binds, as it does a large adsorbed molecule, far too high. The methods' agreement is therefore also counted without it. A value “on a cluster” is a hybrid's on the slab, corrected to the named method on a cluster that is cut from it, and so isn't independent of that hybrid's."}], "members": [{"member": "amorphous Si₂N₂O with 1.7 NH₂, 3.4 OH and 3.4 NH per nm²; site 2; (*N)(*O)₂Si(NH₂); bond to *N (a back bond)", "note": "Its own record lists a doubt.", "r²SCAN+rVV10": -0.99, "HSE06-D3(BJ)": -0.92, "rev-vdW-DF2": -0.94, "RPBE": -0.61}, {"member": "amorphous Si₂N₂O with 1.7 NH₂, 3.4 OH and 3.4 NH per nm²; site 2; (*N)(*O)₂Si(NH₂); bond to *O (a back bond)", "note": "Its own record lists a doubt.", "r²SCAN+rVV10": -0.99, "HSE06-D3(BJ)": -0.92, "rev-vdW-DF2": -0.94, "RPBE": -0.61}, {"member": "amorphous Si₃N₄ with 4.3 NH₂ and 4.3 NH per nm²; site 1; (*N)₃Si(NH₂); bond to *N (a back bond)", "note": "Its own record lists a doubt.", "r²SCAN+rVV10": -1.01, "HSE06-D3(BJ)": -0.94, "rev-vdW-DF2": -0.97, "RPBE": -0.64}, {"member": "amorphous Si₃N₄ with 4.3 NH₂ and 4.3 NH per nm²; site 2; (*N)₂(*NH)Si(NH₂); bond to *N (a back bond)", "note": "Its own record lists a doubt. Its path starts with one bond already parted, for which no saddle was located. In its adsorbed complex a proton is shared or has passed to a base.", "r²SCAN+rVV10": -0.93, "HSE06-D3(BJ)": -0.86, "rev-vdW-DF2": -0.92, "RPBE": -0.54}, {"member": "amorphous Si₃N₄ with 4.3 NH₂ and 4.3 NH per nm²; site 2; (*N)₂(*NH)Si(NH₂); bond to *NH (a back bond)", "note": "Its own record lists a doubt. Its path starts with one bond already parted, for which no saddle was located. The bond may stay as a dative one, so this is an addition across it. In its adsorbed state a proton is shared or has passed to a base.", "r²SCAN+rVV10": -0.93, "HSE06-D3(BJ)": -0.86, "rev-vdW-DF2": -0.92, "RPBE": -0.54}, {"member": "amorphous Si₃N₄ with 4.3 NH₂ and 4.3 NH per nm²; site 3; (*N)₃Si(NH₂); bond to *N (a back bond)", "note": "Its own record lists a doubt. Its path starts with one bond already parted, for which no saddle was located.", "r²SCAN+rVV10": -1.01, "HSE06-D3(BJ)": -0.94, "rev-vdW-DF2": -0.97, "RPBE": -0.64}, {"member": "α-cristobalite SiO₂(101) with 4.9 NH₂ per nm²; site 1; (*O)₃Si(NH₂); bond to *O (a back bond)", "note": "Its own record lists a doubt.", "r²SCAN+rVV10": -0.75, "CCSD(T) on a cluster": -0.68, "HSE06-D3(BJ)": -0.69, "rev-vdW-DF2": -0.67, "RPBE": -0.43, "ωB97M-V on a cluster": -0.7}, {"member": "β-Si₃N₄(10-10) with 4.5 NH₂ and 4.5 NH per nm²; site 1; (*N)₃Si(NH₂); bond to *N (a back bond)", "r²SCAN+rVV10": -0.9, "HSE06-D3(BJ)": -0.85, "rev-vdW-DF2": -0.86, "RPBE": -0.51, "ωB97M-V on a cluster": -0.76}], "agreement": {"margin": 0.03, "all methods but RPBE and CCSD(T) on a cluster and ωB97M-V on a cluster": {"on_each_member's_sign": {"agree": 8, "disagree": 0}, "on_each_pair's_order": {"agree": 15, "disagree": 0, "too_close_to_tell": 13}}, "all methods": {"on_each_member's_sign": {"agree": 8, "disagree": 0}, "on_each_pair's_order": {"agree": 15, "disagree": 0, "too_close_to_tell": 13}}, "HSE06-D3(BJ) against r²SCAN+rVV10": {"on_each_member's_sign": {"agree": 8, "disagree": 0}, "on_each_pair's_order": {"agree": 19, "disagree": 0, "too_close_to_tell": 9}, "mean_difference": 0.0663, "mean_absolute_difference_as_percent_of_the_mean_size": 7.1, "mean_absolute_difference_in_changes_between_members_as_percent_of_their_mean_size": 7.3}, "rev-vdW-DF2 against r²SCAN+rVV10": {"on_each_member's_sign": {"agree": 8, "disagree": 0}, "on_each_pair's_order": {"agree": 15, "disagree": 0, "too_close_to_tell": 13}, "mean_difference": 0.04, "mean_absolute_difference_as_percent_of_the_mean_size": 4.3, "mean_absolute_difference_in_changes_between_members_as_percent_of_their_mean_size": 27.6}, "RPBE against r²SCAN+rVV10": {"on_each_member's_sign": {"agree": 8, "disagree": 0}, "on_each_pair's_order": {"agree": 19, "disagree": 0, "too_close_to_tell": 9}, "mean_difference": 0.374, "mean_absolute_difference_as_percent_of_the_mean_size": 39.8, "mean_absolute_difference_in_changes_between_members_as_percent_of_their_mean_size": 24.9}, "ωB97M-V on a cluster against r²SCAN+rVV10": {"on_each_member's_sign": {"agree": 2, "disagree": 0}, "on_each_pair's_order": {"agree": 1, "disagree": 0}, "mean_difference": 0.095, "mean_absolute_difference_as_percent_of_the_mean_size": 11.5, "mean_absolute_difference_in_changes_between_members_as_percent_of_their_mean_size": 60.0}}}, {"quantity": "the reaction energy, in eV", "methods_and_checks": [{"for": ["amorphous Si₂N₂O with 1.7 NH₂, 3.4 OH and 3.4 NH per nm²; site 2; (*N)(*O)₂Si(NH₂); bond to *N (a back bond)", "amorphous Si₂N₂O with 1.7 NH₂, 3.4 OH and 3.4 NH per nm²; site 2; (*N)(*O)₂Si(NH₂); bond to *O (a back bond)", "amorphous Si₃N₄ with 4.3 NH₂ and 4.3 NH per nm²; site 1; (*N)₃Si(NH₂); bond to *N (a back bond)", "amorphous Si₃N₄ with 4.3 NH₂ and 4.3 NH per nm²; site 2; (*N)₂(*NH)Si(NH₂); bond to *N (a back bond)", "amorphous Si₃N₄ with 4.3 NH₂ and 4.3 NH per nm²; site 2; (*N)₂(*NH)Si(NH₂); bond to *NH (a back bond)", "amorphous Si₃N₄ with 4.3 NH₂ and 4.3 NH per nm²; site 3; (*N)₃Si(NH₂); bond to *N (a back bond)"], "about": "Plane-wave PAW DFT on slabs in VASP 6.6.1, with no zero-point terms. A learned potential proposed the structures, r²SCAN+rVV10 converged them, and any other method is a single point on those. Where 17 saddles from the same search were set against experiments, mostly for small molecules on silicon and metals, r²SCAN+rVV10's energy from the gas was off by 0.38 eV on average (70% of their mean size), and too low in 16. Against seven measured activation energies of eliminations from silanes, halodisilanes and germanes in the gas, r²SCAN+rVV10 with zero-point terms was off by 0.18 eV on average (8%), and missed our mark on the changes between like reactions (0.28 eV off, or about 100% of their mean size). On those molecules ωB97M-V (7%) and CCSD(T) (5%) met our marks. The highest step of one atom's removal didn't predict the measured activation energies of eight whole etches of Si and SiO₂, and missed our mark. Three of those, all by halogens or their atoms, had a stage for which no path to a stable product was found, and the other five were off by 0.8 eV on average (about 80%). These checks, and any counts of repeated searches, are from calculations in our DFT code, another code. The quickest 26 of 28 steps that were searched afresh in both codes had the same sort of outcome, though in one a search found only a part of the path. Their r²SCAN+rVV10 barriers and other energies differed by a mean 0.018 eV (under 2%), and by at most 0.05 eV but for two reaction energies (0.13 and 0.28 eV), whose searches probably found different products. The other 2 weren't compared. RPBE has no dispersion term, so can put a state that dispersion binds, as it does a large adsorbed molecule, far too high. The methods' agreement is therefore also counted without it."}, {"for": ["α-cristobalite SiO₂(101) with 4.9 NH₂ per nm²; site 1; (*O)₃Si(NH₂); bond to *O (a back bond)", "β-Si₃N₄(10-10) with 4.5 NH₂ and 4.5 NH per nm²; site 1; (*N)₃Si(NH₂); bond to *N (a back bond)"], "about": "Plane-wave PAW DFT on slabs in VASP 6.6.1, with no zero-point terms. A learned potential proposed the structures, r²SCAN+rVV10 converged them, and any other method is a single point on those. Where 17 saddles from the same search were set against experiments, mostly for small molecules on silicon and metals, r²SCAN+rVV10's energy from the gas was off by 0.38 eV on average (70% of their mean size), and too low in 16. Against seven measured activation energies of eliminations from silanes, halodisilanes and germanes in the gas, r²SCAN+rVV10 with zero-point terms was off by 0.18 eV on average (8%), and missed our mark on the changes between like reactions (0.28 eV off, or about 100% of their mean size). On those molecules ωB97M-V (7%) and CCSD(T) (5%) met our marks. The highest step of one atom's removal didn't predict the measured activation energies of eight whole etches of Si and SiO₂, and missed our mark. Three of those, all by halogens or their atoms, had a stage for which no path to a stable product was found, and the other five were off by 0.8 eV on average (about 80%). These checks, and any counts of repeated searches, are from calculations in our DFT code, another code. The quickest 26 of 28 steps that were searched afresh in both codes had the same sort of outcome, though in one a search found only a part of the path. Their r²SCAN+rVV10 barriers and other energies differed by a mean 0.018 eV (under 2%), and by at most 0.05 eV but for two reaction energies (0.13 and 0.28 eV), whose searches probably found different products. The other 2 weren't compared. RPBE has no dispersion term, so can put a state that dispersion binds, as it does a large adsorbed molecule, far too high. The methods' agreement is therefore also counted without it. A value “on a cluster” is a hybrid's on the slab, corrected to the named method on a cluster that is cut from it, and so isn't independent of that hybrid's."}], "members": [{"member": "amorphous Si₂N₂O with 1.7 NH₂, 3.4 OH and 3.4 NH per nm²; site 2; (*N)(*O)₂Si(NH₂); bond to *N (a back bond)", "note": "Its own record lists a doubt. It's to the lowest product found. The path's own is -0.56 eV in r²SCAN+rVV10. ", "r²SCAN+rVV10": -0.81, "HSE06-D3(BJ)": -0.68, "rev-vdW-DF2": -0.6, "RPBE": -0.12}, {"member": "amorphous Si₂N₂O with 1.7 NH₂, 3.4 OH and 3.4 NH per nm²; site 2; (*N)(*O)₂Si(NH₂); bond to *O (a back bond)", "note": "Its own record lists a doubt. It's to the lowest product found, which is at another bond or site than the path. The path's own is -0.34 eV in r²SCAN+rVV10.", "r²SCAN+rVV10": -0.65, "HSE06-D3(BJ)": -0.61, "rev-vdW-DF2": -0.49, "RPBE": -0.09}, {"member": "amorphous Si₃N₄ with 4.3 NH₂ and 4.3 NH per nm²; site 1; (*N)₃Si(NH₂); bond to *N (a back bond)", "note": "Its own record lists a doubt. It's to the lowest product found. The path's own is -2.14 eV in r²SCAN+rVV10.", "r²SCAN+rVV10": -2.21, "HSE06-D3(BJ)": -2.07, "rev-vdW-DF2": -1.98, "RPBE": -1.67}, {"member": "amorphous Si₃N₄ with 4.3 NH₂ and 4.3 NH per nm²; site 2; (*N)₂(*NH)Si(NH₂); bond to *N (a back bond)", "note": "Its own record lists a doubt. In its adsorbed complex a proton is shared or has passed to a base. It's to the lowest product found. The path's own is -2.26 eV in r²SCAN+rVV10.", "r²SCAN+rVV10": -2.32, "HSE06-D3(BJ)": -2.18, "rev-vdW-DF2": -1.97, "RPBE": -1.76}, {"member": "amorphous Si₃N₄ with 4.3 NH₂ and 4.3 NH per nm²; site 2; (*N)₂(*NH)Si(NH₂); bond to *NH (a back bond)", "note": "Other bonds changed too, so its value isn't this step's. The bond may stay as a dative one, so this is an addition across it. In its adsorbed state a proton is shared or has passed to a base."}, {"member": "amorphous Si₃N₄ with 4.3 NH₂ and 4.3 NH per nm²; site 3; (*N)₃Si(NH₂); bond to *N (a back bond)", "note": "Its own record lists a doubt. It's to the lowest product found. The path's own is -1.22 eV in r²SCAN+rVV10.", "r²SCAN+rVV10": -1.29, "HSE06-D3(BJ)": -1.11, "rev-vdW-DF2": -1.09, "RPBE": -0.64}, {"member": "α-cristobalite SiO₂(101) with 4.9 NH₂ per nm²; site 1; (*O)₃Si(NH₂); bond to *O (a back bond)", "note": "Its own record lists a doubt. It's to the lowest product found. The path's own is -0.32 eV in r²SCAN+rVV10.", "r²SCAN+rVV10": -0.58, "HSE06-D3(BJ)": -0.42, "rev-vdW-DF2": -0.47, "RPBE": -0.14}, {"member": "β-Si₃N₄(10-10) with 4.5 NH₂ and 4.5 NH per nm²; site 1; (*N)₃Si(NH₂); bond to *N (a back bond)", "note": "It's to the lowest product found. The path's own is -0.49 eV in r²SCAN+rVV10.", "r²SCAN+rVV10": -0.85, "HSE06-D3(BJ)": -0.63, "rev-vdW-DF2": -0.76, "RPBE": -0.45}], "agreement": {"margin": 0.03, "all methods but RPBE": {"on_each_member's_sign": {"agree": 7, "disagree": 0}, "on_each_pair's_order": {"agree": 17, "disagree": 1, "too_close_to_tell": 3}}, "all methods": {"on_each_member's_sign": {"agree": 7, "disagree": 0}, "on_each_pair's_order": {"agree": 15, "disagree": 2, "too_close_to_tell": 4}}, "HSE06-D3(BJ) against r²SCAN+rVV10": {"on_each_member's_sign": {"agree": 7, "disagree": 0}, "on_each_pair's_order": {"agree": 19, "disagree": 1, "too_close_to_tell": 1}, "mean_difference": 0.144, "mean_absolute_difference_as_percent_of_the_mean_size": 11.6, "mean_absolute_difference_in_changes_between_members_as_percent_of_their_mean_size": 7.5}, "rev-vdW-DF2 against r²SCAN+rVV10": {"on_each_member's_sign": {"agree": 7, "disagree": 0}, "on_each_pair's_order": {"agree": 19, "disagree": 0, "too_close_to_tell": 2}, "mean_difference": 0.193, "mean_absolute_difference_as_percent_of_the_mean_size": 15.5, "mean_absolute_difference_in_changes_between_members_as_percent_of_their_mean_size": 12.1}, "RPBE against r²SCAN+rVV10": {"on_each_member's_sign": {"agree": 7, "disagree": 0}, "on_each_pair's_order": {"agree": 18, "disagree": 1, "too_close_to_tell": 2}, "mean_difference": 0.549, "mean_absolute_difference_as_percent_of_the_mean_size": 44.1, "mean_absolute_difference_in_changes_between_members_as_percent_of_their_mean_size": 14.9}}}]}